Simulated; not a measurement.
{"formula": "HfSe", "space_group": "P-6m2", "property": "electron–phonon coupling and superconductivity", "method": {"name": "An attempt at harmonic phonons and their coupling to the electrons by linear response in PBEsol, with spin–orbit coupling, and then at the isotropic Eliashberg equations, with an assumed μ* of 0.13, the conventional value (arXiv:cond-mat/9604124), which we take at the phonons' root mean square energy", "program": "dft"}, "notes": ["The second relaxation has no spin–orbit coupling.", "It's in PBEsol since we don't run r²SCAN's linear response with spin–orbit coupling."], "caution": "Some of these results are doubtful; see the notes after them.", "structure": {"cell": {"a": 3.515, "c": 3.613}, "sites": [["Hf", "1a", 0, 0, 0], ["Se", "1d", "1/3", "2/3", 0.5]], "relaxed_in": "r²SCAN", "starting_structure": "a calculated one from the Alexandria database"}, "values": {"electron_phonon_coupling_lambda": null, "superconducting_temperature_K": null}, "ground_state": {"method": "r²SCAN", "program": "dft", "energy_above_hull_meV_per_atom": 0, "magnetic_order": "none"}, "notes_on_the_results": {"notes": ["No value is given. It is a semimetal or a poor metal, with a plasma energy of 0.5 eV in PBEsol, whose few carriers depend too much on the functional and the mesh.", "The run's numbers follow all the same. They may be far off.", "The DFT code relaxed the crystal again in PBEsol, where its volume is 2.8% smaller. Linear response gave its harmonic phonons and their coupling to the electrons, with spin–orbit coupling, on a mesh that stands for a supercell 14 Å wide. The electrons' smearing of 0.4 eV, with which the phonons were calculated, can hide a weak charge-density wave. For the sums over the Fermi surface, the phonons and their coupling were interpolated onto a much denser mesh.", "Coupling: λ = 0.01, with 0.02 states per eV per atom at PBEsol's Fermi level. The density of states is averaged over much less than 0.1 eV, and a mean over that range differs from it. The phonons that couple have a logarithmic mean of 13.4 meV and a root mean square of 19.7 meV, so λ⟨ω²⟩ = 2 meV². That product goes inversely as the mass of the atoms that move, so it weighs light atoms most, and compares the strength of scattering only between crystals of like masses. The highest phonon is 29.7 meV.", "Phonons under 17.0 meV give half of λ. By wavevector, the 2% of the zone that couples most strongly gives half. The three lowest of the 6 branches give 59%. By the atoms that move, Hf gives 0.00 and Se gives 0.00.", "Transition: the isotropic Eliashberg equations give none down to 0.1 K with an assumed repulsion of μ* = 0.13, or even 0.10.", "The coupling makes the electrons 1 + λ = 1.01 times as heavy, and with that their heat capacity over the temperature is γ = 0.08 mJ/(mol K²) per formula unit. The bands alone give a plasma energy of E = 0.5 eV and a Fermi speed of v = 0.36 × 10⁶ m/s, in the mean over directions. With no isotropic transition, no gap, penetration depth or coherence length is given.", "With an eighth of the points on the mesh for the Fermi surface, λ comes out 8% lower. That is usually mostly the coarser mesh's own error, and no error bar. The density of states on the mesh for the Fermi surface is 16% below the converged one, so λ is probably about as much too low. The figure that is given for the states at the Fermi level is the converged one, and not the mesh's. The phonons' own mesh wasn't refined.", "The remaining notes are on the crystal's structure and ground state.", "Spin–orbit coupling takes the ground state's density of states at the Fermi level from 0.06 to 0.09 per eV per atom."], "on_the_method": {"known_error": "In our tests on 11 heavy superconductors it gave 0.4 to 3.4 times the measured transition temperatures, and typically 0.8 times. Those runs had passed the checks that this one failed."}}, "run_times": {"this_property": ["PBEsol single point (2 atoms, 7×7×7 k-mesh): 4 s on 4 vCPUs (Intel Xeon).", "PBEsol relaxation, 2 runs (2 atoms): 10 s (14×14×14 k-mesh, 5 steps) and 19 s (19×19×19 k-mesh, 4 steps) on 4 vCPUs (Intel Xeon).", "PBEsol+SOC DFPT electron–phonon coupling with its ground state, Boltzmann resistivity and Eliashberg equations (2 atoms, 12×12×12 k-mesh, 4×4×4 q-mesh, 28×28×28 fine k- and q-mesh): 15 min on 60 vCPUs (Intel Xeon).", "Together these used 15 vCPU-hours."]}}